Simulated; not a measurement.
{"material": "amorphous Si₆₄Mg₂₇Ti₉ oxide", "family": "silicate glasses and oxynitrides", "design": {"base": "Si", "second": "Mg", "second_percent": 27, "third": "Ti", "third_percent": 9, "fourth": null, "fourth_percent": 0, "nitrogen": 0}, "nominal_atomic_percent": {"Mg": 9.89, "O": 63.37, "Si": 23.44, "Ti": 3.3}, "method": "One cell of this glass, which learned potentials quenched from the melt and DFT then relaxed. One cell's values scatter about the glass's. Springs kept the hot anions from pairing. So fast a quench leaves more disorder than a real glass has, and the composition may really crystallise or unmix. VASP then calculated the cells in r²SCAN+rVV10 at one k-point, without spin. A cell counts as relaxed if no force is over 0.15 eV/Å. A learned potential proposes how the ions follow a strain or a field, and directions in which it slides are pinned. That can leave one cell's modulus a fifth too high. The moduli are Voigt's averages, an upper bound. Neighbours are counted within 1.32 times the cation's usual distance to its three nearest anions, and their means are over the cations. The mean bond length averages each kind of bond's median. The formation energy is from the elements' crystals and molecules, whose runs had their own cutoff and k-meshes, with no correction. The electrons' responses are plain r²SCAN's. The spectrum is of independent electrons on a finer mesh, with the empty bands raised by HSE06's shift. Tauc's line is fitted where α is 30,000 to 100,000 per cm, and no gap is given where it ends well below the cells' lowest transitions. The index is at 633 nm, from ε∞ in a finite field, with that spectrum's dispersion.", "check_against_measurements": {"summary": "Against measurements on dense films and bulk glasses of oxides and oxynitrides, this method's mean error, and its root-mean-square error in a change, were: density 1% low and 5% (45 cases); Young's modulus 18% low and 21% (29 cases); index 1% high and 3% (34 cases); dielectric constant κ 3% low and 37% (76 cases); Tauc gap 13% low and 23% (31 cases, and 1 with no value). Over amorphous materials of all sorts, they were 1% high and 2% for 50 bond lengths, and 1% high and 13% for 53 coordination numbers. No formation energy or thermal conductivity was compared.", "properties": {"density": {"bar": "met", "least_change_taken_as_resolved": "12%"}, "Young's modulus": {"bar": "missed, with an error in a change of 21% (23% among films), against a bar of 11% and 64% for predicting no change", "least_change_taken_as_resolved": "26%"}, "refractive index": {"bar": "missed, with an error in a change of 4.1% among films, against a bar of 3.5% and 19% for predicting no change", "least_change_taken_as_resolved": "7%"}, "dielectric constant κ": {"bar": "missed, with an error in a change of 37% (45% among films), against a bar of 15% and 90% for predicting no change", "least_change_taken_as_resolved": "57%"}, "Tauc gap": {"bar": "missed, with an error in a change of 23%, against a bar of 9% and 39% for predicting no change", "least_change_taken_as_resolved": "26%"}, "mean bond length": {"bar": "missed, with an error in a change of 2.7% among films, against a bar of 2% and 22% for predicting no change", "least_change_taken_as_resolved": "4%"}, "mean coordination number": {"bar": "missed, with an error in a change of 13% (15% among films), against a bar of 10% and 69% for predicting no change", "least_change_taken_as_resolved": "17%"}}}, "atoms_in_the_cell": {"Mg": 10, "O": 64, "Si": 24, "Ti": 3}, "density_g_per_cm3": 2.907, "youngs_modulus_gpa": 101.115, "mean_coordination": 4.405, "mean_bond_length_angstrom": 1.783, "formation_energy_ev_per_atom": -2.996, "static_dielectric_constant": 7.752, "refractive_index": 1.664, "tauc_gap_ev": 4.001, "bulk_modulus_gpa": 70.867, "shear_modulus_gpa": 40.055, "electronic_dielectric_constant": 2.716, "hse06_gap_between_levels_at_gamma_ev": 3.785, "failures": [], "structure_from_the_learned_potential": {"cubic_cell_side_angstrom": 10.614, "positions_angstrom": {"Mg": [[5.537, 0.501, 6.447], [1.741, 7.096, 6.008], [5.705, 8.138, 7.135], [1.335, 2.103, 3.952], [4.017, 10.562, 2.111], [4.677, 6.133, 4.258], [3.819, 10.176, 9.14], [7.415, 2.672, 5.575], [7.897, 10.613, 8.211], [3.411, 7.672, 1.545]], "O": [[7.802, 3.987, 8.883], [1.342, 4.771, 9.054], [4.922, 9.428, 5.75], [8.574, 0.009, 3.094], [7.304, 6.344, 1.856], [10.405, 5.86, 0.314], [5.343, 2.027, 5.249], [9.659, 5.609, 8.095], [10.168, 2.268, 2.206], [2.794, 10.124, 4.313], [9.655, 7.215, 2.205], [2.354, 1.25, 0.383], [6.763, 3.364, 1.199], [6.63, 9.574, 9.239], [5.453, 7.752, 0.36], [6.229, 1.13, 2.46], [9.871, 0.34, 8.226], [5.621, 4.119, 7.505], [2.817, 6.753, 10.233], [10.349, 3.1, 7.643], [1.693, 3.777, 1.146], [1.696, 9.793, 9.505], [2.999, 1.892, 2.785], [3.29, 7.509, 4.882], [4.687, 6.256, 2.296], [4.744, 10.273, 0.26], [3.17, 3.33, 7.667], [0.811, 8.615, 3.527], [5.545, 5.237, 10.603], [7.202, 6.377, 7.822], [9.404, 9.307, 5.139], [0.319, 0.455, 4.301], [7.67, 4.517, 5.817], [9.14, 4.663, 1.981], [9.711, 8.459, 7.623], [1.222, 9.271, 6.135], [8.185, 6.258, 10.272], [1.695, 6.638, 1.934], [7.843, 2.918, 3.484], [0.107, 0.022, 0.924], [0.585, 6.268, 4.29], [7.072, 9.49, 1.275], [4.151, 3.13, 0.827], [2.464, 9.451, 1.405], [10.187, 3.716, 4.319], [4.605, 8.94, 3.049], [1.519, 1.307, 7.978], [4.002, 0.79, 7.65], [2.043, 3.963, 4.096], [7.37, 9.315, 6.782], [0.951, 5.048, 6.369], [5.919, 6.667, 5.678], [10.384, 2.149, 10.053], [3.624, 5.943, 7.712], [2.608, 1.908, 5.582], [5.224, 3.579, 3.269], [8.321, 1.11, 0.759], [8.514, 7.018, 5.722], [6.97, 1.751, 7.501], [8.655, 1.239, 5.475], [4.072, 4.573, 5.502], [1.661, 7.606, 7.962], [4.154, 8.347, 8.445], [5.695, 2.644, 9.583]], "Si": [[1.259, 9.734, 4.56], [9.909, 1.417, 0.802], [0.505, 7.174, 2.87], [2.739, 2.573, 1.284], [5.517, 3.649, 0.209], [5.846, 6.374, 1.176], [3.995, 8.956, 4.532], [1.632, 10.368, 0.43], [0.811, 4.721, 4.745], [8.215, 5.578, 8.829], [4.116, 4.524, 7.138], [8.869, 6.118, 1.206], [6.003, 9.268, 0.057], [6.572, 3.097, 8.321], [0.032, 1.75, 8.483], [9.265, 0.173, 4.532], [9.305, 3.468, 2.96], [8.67, 8.494, 6.316], [6.445, 2.766, 2.639], [3.095, 7.157, 8.696], [0.289, 4.626, 7.866], [7.301, 5.999, 6.166], [2.851, 1.814, 7.19], [7.533, 0.244, 1.912]], "Ti": [[1.438, 5.429, 0.247], [0.651, 9.28, 7.91], [3.993, 2.942, 4.52]]}}, "structure_relaxed_by_dft": {"cubic_cell_side_angstrom": 10.599, "positions_angstrom": {"Mg": [[5.579, 0.461, 6.434], [1.703, 7.102, 5.978], [5.671, 8.101, 7.108], [1.347, 2.122, 3.989], [3.98, 10.544, 2.119], [4.636, 6.085, 4.248], [3.807, 10.166, 9.127], [7.412, 2.665, 5.581], [7.903, 10.597, 8.229], [3.386, 7.669, 1.54]], "O": [[7.827, 4.0, 8.896], [1.366, 4.779, 9.032], [4.917, 9.391, 5.73], [8.563, 0.033, 3.077], [7.26, 6.335, 1.841], [10.364, 5.77, 0.339], [5.365, 2.005, 5.241], [9.666, 5.622, 8.074], [10.113, 2.29, 2.165], [2.801, 10.11, 4.307], [9.625, 7.276, 2.148], [2.32, 1.244, 0.385], [6.772, 3.376, 1.206], [6.634, 9.562, 9.249], [5.411, 7.734, 0.359], [6.204, 1.134, 2.452], [9.882, 0.337, 8.195], [5.662, 4.11, 7.497], [2.801, 6.759, 10.224], [10.365, 3.101, 7.602], [1.718, 3.785, 1.146], [1.672, 9.762, 9.496], [2.984, 1.877, 2.791], [3.268, 7.482, 4.863], [4.634, 6.231, 2.288], [4.713, 10.249, 0.269], [3.212, 3.32, 7.705], [0.806, 8.603, 3.534], [5.507, 5.214, 10.582], [7.201, 6.371, 7.796], [9.384, 9.31, 5.122], [0.33, 0.468, 4.274], [7.704, 4.51, 5.79], [9.111, 4.732, 2.104], [9.675, 8.447, 7.61], [1.207, 9.267, 6.129], [8.186, 6.306, 10.251], [1.668, 6.643, 1.909], [7.826, 2.902, 3.498], [0.067, 0.022, 0.906], [0.531, 6.246, 4.247], [7.032, 9.455, 1.306], [4.172, 3.056, 0.83], [2.427, 9.438, 1.426], [10.212, 3.651, 4.33], [4.587, 8.91, 3.022], [1.558, 1.318, 8.007], [4.038, 0.774, 7.633], [2.073, 3.982, 4.087], [7.338, 9.325, 6.769], [0.969, 5.067, 6.346], [5.896, 6.628, 5.655], [10.346, 2.158, 10.02], [3.668, 5.934, 7.722], [2.623, 1.922, 5.597], [5.214, 3.593, 3.267], [8.274, 1.09, 0.726], [8.485, 7.029, 5.686], [7.009, 1.751, 7.493], [8.664, 1.256, 5.466], [4.084, 4.536, 5.516], [1.66, 7.578, 7.933], [4.141, 8.35, 8.431], [5.727, 2.62, 9.572]], "Si": [[1.262, 9.731, 4.554], [9.859, 1.424, 0.779], [0.476, 7.182, 2.846], [2.737, 2.558, 1.286], [5.518, 3.624, 0.208], [5.799, 6.356, 1.173], [3.989, 8.925, 4.512], [1.598, 10.345, 0.436], [0.815, 4.718, 4.724], [8.224, 5.596, 8.818], [4.149, 4.512, 7.151], [8.836, 6.125, 1.215], [5.979, 9.246, 0.069], [6.611, 3.091, 8.321], [0.051, 1.753, 8.457], [9.262, 0.191, 4.512], [9.286, 3.466, 2.984], [8.64, 8.501, 6.296], [6.435, 2.767, 2.641], [3.093, 7.145, 8.682], [0.31, 4.633, 7.843], [7.296, 5.984, 6.136], [2.886, 1.811, 7.206], [7.503, 0.238, 1.905]], "Ti": [[1.434, 5.419, 0.245], [0.64, 9.245, 7.912], [4.008, 2.925, 4.519]]}}, "run_times": ["melt and quench on the learned potential PET-MAD-S 1.6 (with VASP's single points, to correct its pressure), 6 runs (101 atoms): 3,613 to 4,026 s each on 4 vCPUs (Intel Xeon).", "r²SCAN+rVV10 relaxation in VASP, 6 runs (101 atoms): 296 to 622 s each on 16 vCPUs (AMD EPYC, Intel Xeon).", "r²SCAN response to a field in VASP, 4 runs (101 atoms): 1,320 to 2,989 s each on 16 vCPUs (AMD EPYC).", "r²SCAN+rVV10 force constants in VASP, 4 runs (101 atoms): 428 to 834 s each on 16 vCPUs (AMD EPYC).", "r²SCAN+rVV10 elastic constants in VASP, 5 runs (101 atoms): 759 to 2,054 s each on 16 vCPUs (AMD EPYC, Intel Xeon).", "HSE06 levels in VASP, 4 runs (101 atoms): 115 to 197 s each on 16 vCPUs (AMD EPYC, Intel Xeon).", "r²SCAN optical spectrum in VASP, 4 runs (101 atoms): 465 to 563 s each on 16 vCPUs (AMD EPYC, Intel Xeon).", "r²SCAN+rVV10 elastic constants in VASP, with no result: 1,177 s on 16 vCPUs (AMD EPYC)."]}